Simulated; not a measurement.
{"formula": "C12H12Br2CuN2O3", "space_group": "P-1", "property": "Bader charges", "method": {"name": "r²SCAN+rVV10, with Bader's analysis of the density", "program": "our DFT code", "known_error": "In our tests on over 100 crystals, our DFT code's and VASP's mean charges of an element differed by 0.01 e in the median, and by about 0.3 e at most, in perchlorates, where our DFT code's match a calculation with all the electrons."}, "notes": ["Sites are numbered by element in the order of the structure's list, and are given only where an element's atoms differ by 0.05 e or more.", "A Bader charge is not an oxidation state: in a salt it's usually smaller, and in an alloy it also counts how the atoms share the space.", "Our own script averages the atoms' charges, and gives any maximum of the density on a bond between two like atoms of a non-metal or metalloid to those atoms.", "The remaining notes are on the crystal's structure and ground state.", "Without a U, the gap in r²SCAN+rVV10 of a compound with moments on an open d shell can be several times too narrow.", "r²SCAN+rVV10 can choose the wrong magnetic order, or give one to a crystal that really has none."], "values": {"mean_charges_e": {"N": -1.33, "H": 0.17, "Cu": 1.12, "C": 0.26, "O": -1.2, "Br": -0.02}, "charges_of_unlike_sites_e": {"H1": 0.13, "H2": 0.13, "H3": 0.61, "H4": 0.03, "H5": 0.62, "H6": 0.02, "H7": 0.02, "H8": 0.09, "H9": 0.11, "H10": 0.03, "H11": 0.09, "H12": 0.14, "C1": 0.56, "C2": 0.57, "C3": 0.6, "C4": 0.52, "C5": -0.1, "C6": -0.11, "C7": 0.6, "C8": 0.51, "C9": 0.0, "C10": 0.01, "C11": 0.0, "C12": -0.01, "O1": -1.16, "O2": -1.16, "O3": -1.27}, "mean_basin_volumes_Å3": {"N": 12.3, "H": 5.3, "Cu": 12.1, "C": 9.2, "O": 16.0, "Br": 31.6}}, "structure": {"cell": {"a": 7.018, "b": 7.454, "c": 13.125, "alpha": 99.62, "beta": 103.35, "gamma": 99.46}, "sites": [["N", "2i", 0.1295, 0.043, 0.352], ["N", "2i", 0.1783, 0.962, 0.9391], ["H", "2i", 0.0441, 0.7662, 0.3586], ["H", "2i", 0.0659, 0.6893, 0.9409], ["H", "2i", 0.1193, 0.5697, 0.7529], ["H", "2i", 0.2091, 0.4889, 0.3833], ["H", "2i", 0.2116, 0.3915, 0.7639], ["H", "2i", 0.2119, 0.3769, 0.9554], ["H", "2i", 0.3759, 0.3889, 0.3205], ["H", "2i", 0.4023, 0.3963, 0.5527], ["H", "2i", 0.4003, 0.1414, 0.6524], ["H", "2i", 0.4483, 0.351, 0.939], ["H", "2i", 0.4615, 0.0348, 0.2352], ["H", "2i", 0.4934, 0.2941, 0.1407], ["Cu", "2i", 0.0432, 0.9567, 0.7899], ["C", "2i", 0.1306, 0.902, 0.4038], ["C", "2i", 0.1612, 0.8196, 0.9887], ["C", "2i", 0.2257, 0.3588, 0.3353], ["C", "2i", 0.2307, 0.2157, 0.4032], ["C", "2i", 0.2329, 0.9328, 0.5107], ["C", "2i", 0.2605, 0.8426, 0.0956], ["C", "2i", 0.2932, 0.2738, 0.9243], ["C", "2i", 0.2929, 0.1292, 0.9914], ["C", "2i", 0.3304, 0.2545, 0.5116], ["C", "2i", 0.3304, 0.1122, 0.5669], ["C", "2i", 0.3808, 0.0144, 0.1518], ["C", "2i", 0.3973, 0.1598, 0.0987], ["O", "2i", 0.0762, 0.3005, 0.2397], ["O", "2i", 0.2081, 0.1968, 0.816], ["O", "2i", 0.2273, 0.5091, 0.7386], ["Br", "2i", 0.2271, 0.6371, 0.1621], ["Br", "2i", 0.2318, 0.7337, 0.5832]], "relaxed_in": "r²SCAN+rVV10", "starting_structure": "a measured one from the Crystallography Open Database"}, "ground_state": {"method": "r²SCAN+rVV10", "program": "our DFT code", "energy_above_hull_meV_per_atom": 309, "magnetic_order": "antiferromagnetic"}, "run_times": {"this_property": ["Our DFT code, r²SCAN+rVV10 single point with Bader charges (64 atoms, 72 k-points, spin-polarised): 6.6 min on 16 vCPUs (Intel Xeon)."]}}